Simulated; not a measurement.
{"formula": "GeSe", "space_group": "P6_3mc", "property": "relaxed structure and formation energy", "method": {"name": "r²SCAN+rVV10", "program": "dft", "known_error": "On layered crystals in our tests, it missed measured formation enthalpies by 0.08 eV per atom and volumes by 1.9% on average. Its competing phases and elements may have used one too. Put on one zero, their energies agreed within 0.13 meV per atom in nine of ten, but about one magnetic run in fifty ended in another state."}, "notes": ["A learned potential took the relaxation's first steps, and DFT finished it. No distortion of lower symmetry was looked for, except any that an order of spins or orbitals brings, so the crystal may be unstable against one.", "The hull is built from a list of measured and predicted phases of these elements, in the same method. Most of those were relaxed by a learned potential and then loosely by DFT, which in a few left the potential's cell as it was.", "A label such as Ge1 counts that element's sites, in the structure's order.", "The formation energy is relative to diamond Ge and trigonal Se."], "caution": "Some of these results are doubtful; see the notes after them.", "values": {"formation_energy_eV_per_atom": -0.243, "energy_above_hull_meV_per_atom": 0, "cohesive_energy_eV_per_atom": 3.62, "band_gap_eV": 0.08, "gap_is_direct": false, "least_direct_gap_eV": 0.29, "density_g_per_cm3": 5.31, "volume_Å3_per_atom": 23.71, "magnetic_order": "none", "dimensions_of_bonding": 2, "is_polar": true, "nearest_neighbours_Å": {"Ge–Se": 2.55}, "neighbours": {"Ge1": "3 Se at 2.55 Å and 3 Ge at 2.91 Å", "Ge2": "3 Se at 2.55 Å and 3 Ge at 2.91 Å", "Se1": "3 Ge at 2.55 Å", "Se2": "3 Ge at 2.55 Å"}, "lowest_mixture_of_other_formulas": [{"formula": "GeSe2", "space_group": "I-42d", "share_of_atoms": 0.75, "formation_energy_eV_per_atom": -0.301, "structure_is_from": "the Materials Project"}, {"formula": "Ge", "share_of_atoms": 0.25}], "energy_above_that_mixture_meV_per_atom": -17}, "measured": ["Measured on GeSe (Pnma): cohesive energy 642 kJ/mol (heats of formation).", "Measured on GeSe (Pnma): cohesive energy 3.33 eV per atom (heats of formation).", "Measured on GeSe (Pnma): cohesive energy 642 kJ/mol, or 3.33 eV per atom (heats of formation).", "Measured on GeSe (orthorhombic, Pnma): density 5.6 g/cm³ (298 K).", "Measured on GeSe (Pnma): formation enthalpy -50.3 kJ/mol (298.15 K, fluorine combustion calorimetry).", "Measured on GeSe (Pnma): formation enthalpy -50.3 kJ/mol (298.15 K).", "Measured on GeSe (P63mc): optical gap 0.5 eV (nanostructure, doped, 295 K, synchrotron FTIR absorbance).", "Measured on GeSe (Pnma): smallest direct gap 1.15 eV (single crystal, room-temperature absorption).", "Measured on GeSe (Pnma): volume 22.91 Å³/atom (diffraction).", "Measured on GeSe (Pnma): volume 22.57 Å³/atom (diffraction)."], "structure": {"cell": {"a": 3.753, "c": 15.551}, "sites": [["Ge", "2a", 0, 0, 0], ["Ge", "2b", "1/3", "2/3", 0.1247], ["Se", "2b", "1/3", "2/3", 0.414], ["Se", "2b", "1/3", "2/3", 0.7108]], "relaxed_in": "r²SCAN+rVV10", "before_relaxation": {"source": "a calculated one from the Open Quantum Materials Database", "space_group": "P6_3mc", "cell": {"a": 3.806, "c": 15.82}, "sites": [["Ge", "2a", 0, 0, 0], ["Ge", "2b", "1/3", "2/3", 0.1281], ["Se", "2b", "1/3", "2/3", 0.4145], ["Se", "2b", "1/3", "2/3", 0.7137]]}}, "notes_on_the_results": {"notes": ["With a gap as narrow as this crystal's, r²SCAN+rVV10 can put the wrong valley lowest, as it does in Ge.", "Through its 3 Se, each Ge shares corners with 6 Ge (Ge–Se–Ge 95°).", "The strongest bonds, judged by their lengths, form layers, and the shortest contact between those is Ge–Ge at 2.91 Å.", "Another structure of this formula, one from Alexandria in space group R-3m, lies 1 meV per atom above the crystal, which counts as a tie, and has nearly the same volume.", "Another structure of this formula, a measured one (COD 1528768) in space group Pnma, lies 29 meV per atom above the crystal.", "No moments survive from a start with parallel spins.", "The band gap is indirect, from a point near k = (0.02, 0.01, 0) to a point near k = (0.44, 0, 0). The least direct gap lies at Γ. Here k is in the reciprocal axes of the conventional cell.", "In r²SCAN+rVV10, a gap as narrow as this crystal's is often half the real one, or less."]}, "run_times": {"relaxation_and_ground_state": ["The learned potential PET-MAD, first guess at the structure, which DFT may not use (8 atoms): 9 s on 4 vCPUs (Intel Xeon).", "r²SCAN+rVV10 single point, 3 runs (8 atoms): from 6 s (98 k-points, light settings) to 13 s (72 k-points, spin-polarised) on 4 vCPUs (AMD EPYC), summing to 26 s.", "r²SCAN+rVV10 relaxation (8 atoms, 128 k-points, 7 steps): 20 s on 4 vCPUs (AMD EPYC).", "r²SCAN+rVV10 relaxation, 2 runs (8 atoms, 300 k-points): 5 s (2 steps) and 8 s (5 steps) on 16 vCPUs (AMD EPYC).", "r²SCAN+rVV10 single point with band energies, 3 runs (8 atoms, 128 k-points): from 8 s (bands at 13 k-points) to 15 s (bands at 78 k-points) on 4 vCPUs (AMD EPYC), summing to 36 s.", "Together these used 9.5 vCPU-minutes."]}}